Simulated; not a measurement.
{"formula": "NaAu3Ge", "space_group": "Pa-3", "property": "relaxed structure and formation energy", "method": {"name": "r²SCAN", "program": "dft", "known_error": "On alloys and other crystals with few anions or none in our tests, it missed measured formation enthalpies by 0.05 eV per atom and volumes by 1.5% on average. Its competing phases and elements may have used any of our builds. Put on one zero, their energies agreed within 0.13 meV per atom in nine of ten, but about one magnetic run in fifty ended in another state."}, "notes": ["A learned potential took the relaxation's first steps, and DFT finished it. No distortion of lower symmetry was looked for, except any that an order of spins or orbitals brings, so the crystal may be unstable against one.", "The values with spin–orbit coupling rest on a further run, with no atom moved. All the others leave it out.", "The hull is built from a list of measured and predicted phases of these elements, in the same method. Most of those were relaxed by a learned potential and then loosely by DFT, which in a few left the potential's cell as it was.", "In our tests the cohesive energies of 22 transition metals missed by 0.4 eV per atom on average, and a compound carries its elements' errors in proportion.", "The formation energy is relative to bcc Na, fcc Au and diamond Ge.", "Our list of phases has no other structure of this formula, so none was compared."], "caution": "Some of these results are doubtful; see the notes after them.", "structure": {"cell": {"a": 9.09}, "sites": [["Na", "8c", 0.0988, 0.0988, 0.0988], ["Au", "24d", 0.092, 0.7319, 0.1358], ["Ge", "8c", 0.3847, 0.3847, 0.3847]], "relaxed_in": "r²SCAN", "before_relaxation": {"source": "a measured one from the Crystallography Open Database", "space_group": "Pa-3", "cell": {"a": 9.021}, "sites": [["Na", "8c", 0.096, 0.096, 0.096], ["Au", "24d", 0.0905, 0.7302, 0.1407], ["Ge", "8c", 0.389, 0.389, 0.389]]}}, "values": {"formation_energy_eV_per_atom": -0.251, "energy_above_hull_meV_per_atom": 0, "cohesive_energy_eV_per_atom": 3.3, "band_gap_eV": 0.0, "states_at_fermi_level_per_eV_per_atom": 0.11, "unenhanced_sommerfeld_coefficient_mJ_per_K2_per_mol_of_atoms": 0.25, "density_g_per_cm3": 12.14, "volume_Å3_per_atom": 18.78, "magnetic_order": "none", "formation_energy_with_spin_orbit_eV_per_atom": -0.249, "band_gap_with_spin_orbit_eV": 0.0, "states_at_fermi_level_with_spin_orbit_per_eV_per_atom": 0.12, "dimensions_of_bonding": 3, "is_polar": false, "nearest_neighbours_Å": {"Au–Ge": 2.52, "Na–Au": 3.08}, "neighbours": {"Na": "12 Au at 3.08 to 3.35 Å, 1 Na at 3.11 Å and 3 Ge at 3.25 Å", "Au": "2 Ge at 2.52 and 2.66 Å, 6 Au (2 at 2.88, 2 at 3.07 and 2 at 3.10 Å) and 4 Na at 3.08 to 3.35 Å", "Ge": "6 Au (3 at 2.52 and 3 at 2.66 Å) and 3 Na at 3.25 Å"}, "shortest_distances_of_other_pairs_Å": {"Ge–Ge": 3.63}, "lowest_mixture_of_other_formulas": [{"formula": "NaAu2", "space_group": "Fd-3m", "share_of_atoms": 0.4, "formation_energy_eV_per_atom": -0.386, "structure_is_from": "the Materials Project"}, {"formula": "NaAu5", "space_group": "P6/mmm", "share_of_atoms": 0.4, "formation_energy_eV_per_atom": -0.213, "structure_is_by_analogy": true}, {"formula": "Ge", "share_of_atoms": 0.2}], "energy_above_that_mixture_meV_per_atom": -11}, "measured": ["Measured at an unlisted temperature: a = 9.021 Å (Zeitschrift für Naturforschung B 35, 1482, 1980; COD 7209414). The relaxed volume is 2.3% larger. In the measured cell, the relaxed fractional coordinates put every atom within 0.07 Å of its measured place.", "Measured: volume 18.35 Å³/atom (diffraction)."], "notes_on_the_results": {"notes": ["The states at the Fermi level are averaged over about 0.1 eV. Its bands overlap so little that this average may be what gives it most of them, so they and the Sommerfeld coefficient are only rough.", "The relaxed crystal is itself among the listed phases, one from the Materials Project, and the Materials Project or the COD lists a sample in its space group.", "No lower state came from starting with parallel spins.", "Any gap is under 0.05 eV, as the valence and conduction bands touch or nearly do. They are at most 0.01 eV apart.", "With spin–orbit coupling it has no gap, as the valence and conduction bands overlap by at least 0.05 eV.", "Its bands, in r²SCAN, touch or overlap only slightly, and that functional can close a real gap."]}, "run_times": {"relaxation_and_ground_state": ["The learned potential PET-MAD, first guess at the structure, which DFT may not use (40 atoms): 15 s on 4 vCPUs (Intel Xeon).", "r²SCAN single point, 6 runs (40 atoms): from 20 s (54 k-points, light settings) to 39 s (54 k-points, spin-polarised, light settings) on 4 vCPUs, summing to 3.0 min.", "r²SCAN relaxation (40 atoms, 54 k-points, 5 steps): 5 s on one H100 GPU.", "r²SCAN single point with band energies (40 atoms, 54 k-points, bands at 34 k-points): 3.0 min on 4 vCPUs (Intel Xeon Platinum 8124M).", "r²SCAN single point with band energies (40 atoms, 54 k-points, bands at 71 k-points): 56 s on 16 vCPUs (AMD EPYC).", "r²SCAN single point with band energies, 2 runs (40 atoms, 54 k-points): 4 s (bands at 25 k-points) and 4 s (bands at 49 k-points) on one H100 GPU.", "r²SCAN single point with density of states (40 atoms, 32 k-points, 256-point k-mesh for the density of states): 3.8 min on 4 vCPUs (Intel Xeon 6975P-C).", "r²SCAN+SOC single point with density of states (40 atoms, 32 k-points, 256-point k-mesh for the density of states): 22 min on 16 vCPUs (AMD EPYC).", "r²SCAN+SOC single point with band energies (40 atoms, 32 k-points, bands at 12 k-points): 5 s on one H100 GPU.", "r²SCAN+SOC single point with band energies (40 atoms, 32 k-points, bands at 12 k-points): 70 s on 16 vCPUs (AMD EPYC).", "Together these used 7.1 vCPU-hours and 17 s of an H100."]}}